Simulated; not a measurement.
{"formula": "AuAsO2", "space_group": "C2", "property": "Bader charges", "method": {"name": "r²SCAN+rVV10, with Bader's analysis of the density", "program": "our DFT code", "known_error": "In our tests on over 100 crystals, our DFT code's and VASP's mean charges of an element differed by 0.01 e in the median, and by about 0.3 e at most, in perchlorates, where our DFT code's match a calculation with all the electrons."}, "notes": ["Sites are numbered by element in the order of the structure's list, and are given only where an element's atoms differ by 0.05 e or more.", "A Bader charge is not an oxidation state: in a salt it's usually smaller, and in an alloy it also counts how the atoms share the space.", "Our own script averages the atoms' charges, and gives any maximum of the density on a bond between two like atoms of a non-metal or metalloid to those atoms.", "The values leave out spin–orbit coupling.", "The remaining notes are on the crystal's structure and ground state.", "In our tests on compounds of Rh, Ir, Pd, Pt or Au with oxygen or a halogen, the gap in r²SCAN+rVV10 was typically 30 to 50% narrower than HSE06's, which may itself be too wide.", "With spin–orbit coupling a gap in r²SCAN+rVV10 is usually too narrow, so it needn't be nearer the real one than the gap without."], "values": {"mean_charges_e": {"Au": 0.24, "As": 2.08, "O": -1.16}, "charges_of_unlike_sites_e": {"O1": -1.21, "O2": -1.11}, "mean_basin_volumes_Å3": {"Au": 27.1, "As": 11.4, "O": 15.1}}, "structure": {"cell": {"a": 9.937, "b": 4.522, "c": 6.137, "beta": 93.74}, "sites": [["Au", "4c", 0.0062, 0, 0.2652], ["As", "4c", 0.2043, 0.1966, 0.8267], ["O", "4c", 0.1754, 0.4722, 0.0259], ["O", "4c", 0.1978, 0.8565, 0.3525]], "relaxed_in": "r²SCAN+rVV10", "starting_structure": "a calculated one from the Alexandria database"}, "ground_state": {"method": "r²SCAN+rVV10", "program": "our DFT code", "energy_above_hull_meV_per_atom": 155, "magnetic_order": "none"}, "run_times": {"this_property": ["Our DFT code, r²SCAN+rVV10 single point with Bader charges (8 atoms, 288 k-points): 32 s on 4 vCPUs (AMD EPYC)."]}}